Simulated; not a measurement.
{"material": "monolayer MoSi₂N₄ on Al(110)", "family": "contacts to monolayer semiconductors", "design": {"channel": "MoSi2N4", "contact": "Al", "face": "(110)"}, "system": "monolayer MoSi₂N₄ on Al(110)", "channel": "MoSi₂N₄", "contact": "Al", "contact_structure": "fcc", "contact_face": "(110)", "method": "One unstrained sheet on a slab of the contact, relaxed in r²SCAN+rVV10 by our DFT code, with 0.1 eV of Gaussian smearing, from a structure that the learned potential PET-MAD had chosen and relaxed. The free sheet's HSE06 band edges, with spin–orbit shifts from r²SCAN in VASP, are placed by the electrostatic potential at the sheet's innermost atoms. The values are the cells' weighted mean.", "check_against_measurements": {"summary": "Against published spectra of 18 monolayers on clean conductors (such as those of Bruix et al.), hole barriers were 0.20 eV off (root mean square, and 0.64 at worst), and the change from one channel to another 0.13 eV off, while three monolayer transistors' electron barriers (Xing et al. and Liu et al.) were 0.16 to 0.63 eV under the calculated ones. The change from one contact to another is much less sure: in those spectra it was 0.23 eV off, no better than predicting no change (0.20), and in devices, mostly of thicker flakes that were calculated as one sheet, it was 0.34 eV off against 0.42, a gain that rests on one laboratory's series, with only 5 of 14 large calculated changes measured at half their size or more. One more measured contact gave no result, as its relaxation didn't settle. A later comparison, with one spectrum each of MoSSe, WSSe, PtTe₂, phosphorene, arsenene and PbI₂ (such as that of Sakano et al.), was worse: their hole barriers were 0.38 eV off (0.73 for phosphorene), and a change of channel 0.41 eV, against 0.73 for predicting none. Beyond those, only the dichalcogenides of Mo and W, PtSe₂, InSe and GaSe were compared. The other properties, the metallic compounds and most of the other contacts weren't.", "properties": {"electron barrier": {"bar": "missed, with an error of 0.23 eV in a change of contact in spectra, against 0.20 for predicting no change, though it met the bar in devices and, over all the spectra, for a change of channel", "least_change_taken_as_resolved": "0.45 eV"}, "hole barrier": {"bar": "missed, with an error of 0.23 eV in a change of contact in spectra, against 0.20 for predicting no change, though it met the bar in devices and, over all the spectra, for a change of channel", "least_change_taken_as_resolved": "0.45 eV"}}, "failed": {"a barrier's change between two contacts, against spectra": "an error in a change of 0.23 eV, against a bar of 0.40 and 0.20 for predicting no change, though it beat that against devices"}}, "limits": "This is an ideal, clean and static contact to an undoped sheet, unlike a metal that is evaporated straight onto one. The free sheet's edges are moved rigidly, which leaves out the contact's screening of the gap and the mixing of their states. Barriers read from transistors can be far lower. Only pure Fe, Co and Ni have spin, and no charge density wave is looked for, though a contact's free top layer can relax into one. The sheet can shift one thin slab's work function by up to about 0.3 eV.", "definitions": "The electron barrier is the sheet's conduction edge less the Fermi level, and the hole barrier the Fermi level less its valence edge. The spacing is between the two facing planes of atoms. The work of separation parts the two without letting either relax.", "free_sheet": {"structure": "MoSi₂N₄ type (α₁)", "lattice_A": [2.889, 2.889], "ionisation_energy_eV": 5.873, "electron_affinity_eV": 3.496}, "values": {"electron_barrier_eV": 0.235, "hole_barrier_eV": 2.142, "work_function_of_slab_underside_eV": 4.044, "vacuum_level_change_on_adding_sheet_eV": -0.316, "rigid_work_of_separation_J_per_m2": 0.278, "spacing_between_outer_planes_A": 3.464}, "cells": [{"contact_thickness": "6 planes", "contact_strains": [0.0244, 0.0037], "area_A2": 57.84, "weight": 0.5, "values": {"electron_barrier_eV": 0.166, "hole_barrier_eV": 2.211, "work_function_of_slab_underside_eV": 3.954, "vacuum_level_change_on_adding_sheet_eV": -0.292, "rigid_work_of_separation_J_per_m2": 0.279, "spacing_between_outer_planes_A": 3.446}, "largest_force_eV_per_A": 0.01, "structure_from_learned_potential": {"cell_A": [[2.889, 0.0, 0.0], [0.0, 20.018, 0.0], [0.0, 0.0, 31.018]], "symbols": ["Mo", "N", "Si", "N", "N", "Si", "N", "Mo", "N", "Si", "N", "N", "Si", "N", "Mo", "N", "Si", "N", "N", "Si", "N", "Mo", "N", "Si", "N", "N", "Si", "N", "Mo", "N", "Si", "N", "N", "Si", "N", "Mo", "N", "Si", "N", "N", "Si", "N", "Mo", "N", "Si", "N", "N", "Si", "N", "Mo", "N", "Si", "N", "N", "Si", "N", "Al", "Al", "Al", "Al", "Al", "Al", "Al", "Al", "Al", "Al", "Al", "Al", "Al", "Al", "Al", "Al", "Al", "Al", "Al", "Al", "Al", "Al", "Al", "Al", "Al", "Al", "Al", "Al", "Al", "Al"], "positions_A": [[2.885, 10.554, 20.516], [2.884, 12.223, 21.779], [2.883, 12.223, 23.514], [4.328, 11.389, 24.018], [2.886, 12.227, 19.26], [2.889, 12.225, 17.539], [4.334, 11.393, 17.03], [4.331, 13.058, 20.521], [4.329, 14.729, 21.777], [4.327, 14.727, 23.512], [5.773, 13.893, 24.017], [4.33, 14.728, 19.255], [4.333, 14.726, 17.533], [5.778, 13.892, 17.028], [2.885, 15.562, 20.516], [2.883, 17.233, 21.772], [2.882, 17.23, 23.506], [4.327, 16.397, 24.013], [2.884, 17.232, 19.248], [2.887, 17.23, 17.525], [4.332, 16.394, 17.016], [4.328, 18.064, 20.51], [4.326, 19.734, 21.767], [4.325, 19.732, 23.502], [5.77, 18.9, 24.008], [4.327, 19.73, 19.242], [4.33, 19.733, 17.519], [5.775, 18.9, 17.004], [2.882, 20.566, 20.506], [2.88, 22.234, 21.766], [2.88, 22.233, 23.501], [4.325, 21.401, 24.006], [2.881, 22.241, 19.241], [2.885, 22.232, 17.519], [4.33, 21.4, 17.013], [4.326, 23.068, 20.507], [4.325, 24.736, 21.767], [4.325, 24.735, 23.503], [5.77, 23.901, 24.006], [4.326, 24.732, 19.238], [4.33, 24.74, 17.517], [5.775, 23.903, 16.986], [2.882, 25.568, 20.507], [2.882, 27.235, 21.773], [2.882, 27.236, 23.508], [4.326, 26.402, 24.012], [2.883, 27.242, 19.252], [2.887, 27.237, 17.532], [4.332, 26.408, 17.024], [4.328, 28.07, 20.516], [4.328, 29.739, 21.775], [4.327, 29.738, 23.51], [5.772, 28.904, 24.014], [4.329, 29.736, 19.247], [4.333, 29.739, 17.524], [5.778, 28.903, 17.002], [0.003, 16.009, 13.802], [0.0, 12.024, 13.782], [-0.002, 8.05, 13.832], [-0.004, 3.997, 13.863], [0.002, -0.017, 13.829], [1.447, 18.015, 12.579], [1.446, 14.024, 12.558], [1.441, 10.017, 12.563], [1.439, 6.009, 12.615], [1.444, 2.009, 12.598], [0.0, 0.0, 11.075], [0.0, 16.014, 11.075], [0.0, 12.01, 11.075], [0.0, 8.007, 11.075], [0.0, 4.004, 11.075], [1.445, 2.002, 9.756], [1.445, 18.016, 9.756], [1.445, 14.012, 9.756], [1.445, 10.009, 9.756], [1.445, 6.005, 9.756], [0.0, 4.004, 8.259], [0.0, 0.0, 8.259], [0.0, 16.014, 8.259], [0.0, 12.01, 8.259], [0.0, 8.007, 8.259], [1.445, 6.005, 7.0], [1.445, 2.002, 7.0], [1.445, 18.016, 7.0], [1.445, 14.012, 7.0], [1.445, 10.009, 7.0]]}, "structure_after_dft": {"cell_A": [[2.889, 0.0, 0.0], [0.0, 20.018, 0.0], [0.0, 0.0, 31.018]], "symbols": ["Mo", "N", "Si", "N", "N", "Si", "N", "Mo", "N", "Si", "N", "N", "Si", "N", "Mo", "N", "Si", "N", "N", "Si", "N", "Mo", "N", "Si", "N", "N", "Si", "N", "Mo", "N", "Si", "N", "N", "Si", "N", "Mo", "N", "Si", "N", "N", "Si", "N", "Mo", "N", "Si", "N", "N", "Si", "N", "Mo", "N", "Si", "N", "N", "Si", "N", "Al", "Al", "Al", "Al", "Al", "Al", "Al", "Al", "Al", "Al", "Al", "Al", "Al", "Al", "Al", "Al", "Al", "Al", "Al", "Al", "Al", "Al", "Al", "Al", "Al", "Al", "Al", "Al", "Al", "Al"], "positions_A": [[2.869, 10.543, 20.566], [2.869, 12.211, 21.812], [2.869, 12.211, 23.546], [4.314, 11.377, 24.042], [2.869, 12.212, 19.323], [2.869, 12.213, 17.59], [4.314, 11.378, 17.098], [4.314, 13.046, 20.568], [4.314, 14.714, 21.812], [4.314, 14.714, 23.546], [5.759, 13.879, 24.042], [4.314, 14.714, 19.323], [4.314, 14.713, 17.589], [5.759, 13.88, 17.094], [2.869, 15.548, 20.568], [2.869, 17.216, 21.812], [2.869, 17.216, 23.546], [4.314, 16.382, 24.043], [2.869, 17.217, 19.324], [2.869, 17.217, 17.59], [4.314, 16.383, 17.099], [4.314, 18.05, 20.568], [4.314, 19.719, 21.81], [4.314, 19.719, 23.545], [5.759, 18.885, 24.042], [4.314, 19.718, 19.321], [4.314, 19.719, 17.588], [5.759, 18.885, 17.094], [2.87, 20.553, 20.565], [2.87, 22.221, 21.809], [2.869, 22.221, 23.544], [4.314, 21.387, 24.04], [2.87, 22.221, 19.32], [2.87, 22.219, 17.586], [4.314, 21.387, 17.093], [4.314, 23.054, 20.565], [4.314, 24.723, 21.808], [4.314, 24.723, 23.543], [5.759, 23.889, 24.039], [4.314, 24.722, 19.319], [4.314, 24.724, 17.586], [5.759, 23.889, 17.09], [2.87, 25.557, 20.564], [2.869, 27.224, 21.809], [2.869, 27.225, 23.543], [4.314, 26.391, 24.04], [2.869, 27.225, 19.32], [2.869, 27.224, 17.586], [4.314, 26.39, 17.092], [4.314, 28.058, 20.565], [4.314, 29.726, 21.81], [4.314, 29.727, 23.544], [5.759, 28.892, 24.04], [4.314, 29.726, 19.321], [4.314, 29.728, 17.587], [5.759, 28.893, 17.091], [0.001, 16.012, 13.643], [0.001, 12.015, 13.644], [-0.0, 8.014, 13.65], [-0.001, 4.002, 13.653], [-0.0, -0.008, 13.649], [1.445, 18.012, 12.397], [1.445, 14.012, 12.396], [1.445, 10.012, 12.4], [1.444, 6.006, 12.405], [1.444, 2.0, 12.405], [0.0, 0.0, 10.928], [0.0, 16.014, 10.928], [0.0, 12.01, 10.928], [0.0, 8.007, 10.928], [0.0, 4.004, 10.928], [1.445, 2.002, 9.627], [1.445, 18.016, 9.627], [1.445, 14.012, 9.627], [1.445, 10.009, 9.627], [1.445, 6.005, 9.627], [0.0, 4.004, 8.164], [0.0, 0.0, 8.164], [0.0, 16.014, 8.164], [0.0, 12.01, 8.164], [0.0, 8.007, 8.164], [1.445, 6.005, 6.902], [1.445, 2.002, 6.902], [1.445, 18.016, 6.902], [1.445, 14.012, 6.902], [1.445, 10.009, 6.902]]}}, {"contact_thickness": "7 planes", "contact_strains": [0.0244, 0.0037], "area_A2": 57.84, "weight": 0.5, "values": {"electron_barrier_eV": 0.303, "hole_barrier_eV": 2.074, "work_function_of_slab_underside_eV": 4.134, "vacuum_level_change_on_adding_sheet_eV": -0.339, "rigid_work_of_separation_J_per_m2": 0.277, "spacing_between_outer_planes_A": 3.483}, "largest_force_eV_per_A": 0.014, "structure_from_learned_potential": {"cell_A": [[2.889, 0.0, 0.0], [0.0, 20.018, 0.0], [0.0, 0.0, 32.435]], "symbols": ["Mo", "N", "Si", "N", "N", "Si", "N", "Mo", "N", "Si", "N", "N", "Si", "N", "Mo", "N", "Si", "N", "N", "Si", "N", "Mo", "N", "Si", "N", "N", "Si", "N", "Mo", "N", "Si", "N", "N", "Si", "N", "Mo", "N", "Si", "N", "N", "Si", "N", "Mo", "N", "Si", "N", "N", "Si", "N", "Mo", "N", "Si", "N", "N", "Si", "N", "Al", "Al", "Al", "Al", "Al", "Al", "Al", "Al", "Al", "Al", "Al", "Al", "Al", "Al", "Al", "Al", "Al", "Al", "Al", "Al", "Al", "Al", "Al", "Al", "Al", "Al", "Al", "Al", "Al", "Al", "Al", "Al", "Al", "Al", "Al"], "positions_A": [[-0.001, 0.502, 21.918], [-0.002, 2.171, 23.177], [-0.001, 2.169, 24.912], [1.444, 1.337, 25.418], [-0.002, 2.177, 20.652], [0.0, 2.169, 18.931], [1.445, 1.337, 18.425], [1.444, 3.005, 21.918], [1.444, 4.672, 23.178], [1.444, 4.67, 24.914], [2.889, 3.837, 25.417], [1.444, 4.669, 20.65], [1.446, 4.678, 18.928], [2.89, 3.841, 18.397], [-0.0, 5.505, 21.919], [-0.001, 7.171, 23.186], [-0.0, 7.17, 24.921], [1.445, 6.336, 25.424], [-0.0, 7.18, 20.665], [0.002, 7.175, 18.946], [1.446, 6.346, 18.436], [1.445, 8.007, 21.93], [1.444, 9.674, 23.191], [1.444, 9.673, 24.926], [2.889, 8.838, 25.428], [1.444, 9.674, 20.663], [1.446, 9.678, 18.94], [2.89, 8.841, 18.416], [-0.0, 10.508, 21.932], [-0.002, 12.177, 23.196], [-0.002, 12.176, 24.931], [1.444, 11.341, 25.435], [-0.002, 12.181, 20.677], [0.0, 12.181, 18.957], [1.445, 11.348, 18.447], [1.444, 13.012, 21.938], [1.442, 14.683, 23.194], [1.443, 14.68, 24.929], [2.888, 13.846, 25.434], [1.442, 14.681, 20.671], [1.444, 14.681, 18.949], [2.889, 13.847, 18.442], [-0.002, 15.516, 21.932], [-0.003, 17.186, 23.187], [-0.002, 17.184, 24.922], [1.443, 16.35, 25.429], [-0.003, 17.186, 20.664], [-0.0, 17.185, 18.942], [1.444, 16.349, 18.434], [1.443, 18.019, 21.926], [1.442, 19.688, 23.18], [1.443, 19.686, 24.916], [2.888, 18.854, 25.422], [1.442, 19.684, 20.655], [1.444, 19.687, 18.933], [2.889, 18.854, 18.418], [0.003, 16.004, 15.239], [-0.003, 12.022, 15.221], [-0.003, 8.048, 15.272], [-0.002, 3.992, 15.296], [0.001, -0.02, 15.268], [1.446, 18.012, 13.99], [1.445, 14.02, 13.969], [1.441, 10.013, 13.974], [1.439, 6.008, 14.024], [1.444, 2.004, 14.005], [0.0, 0.0, 12.517], [0.0, 16.014, 12.517], [0.0, 12.01, 12.517], [0.0, 8.007, 12.517], [0.0, 4.004, 12.517], [1.445, 2.002, 11.131], [1.445, 18.016, 11.131], [1.445, 14.012, 11.131], [1.445, 10.009, 11.131], [1.445, 6.005, 11.131], [0.0, 4.004, 9.752], [0.0, 0.0, 9.752], [0.0, 16.014, 9.752], [0.0, 12.01, 9.752], [0.0, 8.007, 9.752], [1.445, 6.005, 8.292], [1.445, 2.002, 8.292], [1.445, 18.016, 8.292], [1.445, 14.012, 8.292], [1.445, 10.009, 8.292], [0.0, 8.007, 7.0], [0.0, 4.004, 7.0], [0.0, 0.0, 7.0], [0.0, 16.014, 7.0], [0.0, 12.01, 7.0]]}, "structure_after_dft": {"cell_A": [[2.889, 0.0, 0.0], [0.0, 20.018, 0.0], [0.0, 0.0, 32.435]], "symbols": ["Mo", "N", "Si", "N", "N", "Si", "N", "Mo", "N", "Si", "N", "N", "Si", "N", "Mo", "N", "Si", "N", "N", "Si", "N", "Mo", "N", "Si", "N", "N", "Si", "N", "Mo", "N", "Si", "N", "N", "Si", "N", "Mo", "N", "Si", "N", "N", "Si", "N", "Mo", "N", "Si", "N", "N", "Si", "N", "Mo", "N", "Si", "N", "N", "Si", "N", "Al", "Al", "Al", "Al", "Al", "Al", "Al", "Al", "Al", "Al", "Al", "Al", "Al", "Al", "Al", "Al", "Al", "Al", "Al", "Al", "Al", "Al", "Al", "Al", "Al", "Al", "Al", "Al", "Al", "Al", "Al", "Al", "Al", "Al", "Al"], "positions_A": [[-0.013, 0.49, 22.022], [-0.013, 2.158, 23.267], [-0.013, 2.158, 25.002], [1.432, 1.324, 25.498], [-0.013, 2.158, 20.776], [-0.012, 2.157, 19.042], [1.432, 1.324, 18.549], [1.432, 2.992, 22.022], [1.432, 4.661, 23.266], [1.432, 4.66, 25.002], [2.877, 3.827, 25.498], [1.432, 4.66, 20.776], [1.432, 4.662, 19.042], [2.877, 3.826, 18.547], [-0.012, 5.495, 22.021], [-0.012, 7.162, 23.267], [-0.013, 7.162, 25.002], [1.432, 6.328, 25.498], [-0.012, 7.163, 20.776], [-0.012, 7.161, 19.042], [1.432, 6.328, 18.548], [1.432, 7.996, 22.022], [1.432, 9.665, 23.267], [1.432, 9.665, 25.002], [2.877, 8.83, 25.498], [1.432, 9.664, 20.776], [1.432, 9.665, 19.042], [2.877, 8.83, 18.547], [-0.012, 10.499, 22.022], [-0.012, 12.166, 23.268], [-0.013, 12.167, 25.002], [1.432, 11.333, 25.499], [-0.012, 12.167, 20.778], [-0.012, 12.168, 19.044], [1.432, 11.333, 18.552], [1.432, 13.001, 22.023], [1.432, 14.67, 23.268], [1.432, 14.669, 25.002], [2.877, 13.835, 25.499], [1.432, 14.669, 20.778], [1.432, 14.668, 19.043], [2.877, 13.835, 18.549], [-0.013, 15.503, 22.023], [-0.013, 17.172, 23.268], [-0.013, 17.171, 25.003], [1.432, 16.337, 25.499], [-0.013, 17.172, 20.778], [-0.012, 17.172, 19.045], [1.432, 16.338, 18.553], [1.432, 18.006, 22.023], [1.432, 19.675, 23.267], [1.432, 19.674, 25.002], [2.877, 18.84, 25.498], [1.432, 19.674, 20.777], [1.432, 19.674, 19.043], [2.877, 18.84, 18.549], [0.0, 16.012, 15.06], [0.0, 12.014, 15.061], [-0.0, 8.016, 15.069], [-0.001, 4.004, 15.073], [-0.0, -0.009, 15.069], [1.444, 18.013, 13.79], [1.445, 14.013, 13.79], [1.445, 10.011, 13.793], [1.444, 6.007, 13.801], [1.444, 2.001, 13.801], [0.0, 0.0, 12.318], [0.0, 16.014, 12.318], [0.0, 12.01, 12.318], [0.0, 8.007, 12.318], [0.0, 4.004, 12.318], [1.445, 2.002, 10.949], [1.445, 18.016, 10.949], [1.445, 14.012, 10.949], [1.445, 10.009, 10.949], [1.445, 6.005, 10.949], [0.0, 4.004, 9.578], [0.0, 0.0, 9.578], [0.0, 16.014, 9.578], [0.0, 12.01, 9.578], [0.0, 8.007, 9.578], [1.445, 6.005, 8.11], [1.445, 2.002, 8.11], [1.445, 18.016, 8.11], [1.445, 14.012, 8.11], [1.445, 10.009, 8.11], [0.0, 8.007, 6.826], [0.0, 4.004, 6.826], [0.0, 0.0, 6.826], [0.0, 16.014, 6.826], [0.0, 12.01, 6.826]]}}], "run_times": ["starting structure from the learned potential PET-MAD, 2 runs (86 to 91 atoms): 136 to 147 s each on 16 vCPUs (AMD EPYC).", "r²SCAN+rVV10 relaxation in our DFT code, 2 runs (86 to 91 atoms): 1,004 to 1,030 s each on 16 vCPUs (AMD EPYC).", "r²SCAN+rVV10 single point in our DFT code, 2 runs (86 to 91 atoms): 69 to 96 s each on 60 vCPUs (AMD EPYC, Intel Xeon).", "r²SCAN+rVV10 single points on the whole and its two parts in our DFT code, 2 runs (86 to 91 atoms): 168 to 271 s each on 16 vCPUs (AMD EPYC)."]}